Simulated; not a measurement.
{"material": "amorphous SiO₂/largely crystalline HfO₂ with an oxide layer of 50% Ba and 50% Th", "family": "dipole layers between amorphous silica and largely crystalline hafnia", "design": {"dopant": "Ba", "codopant": "Th", "share": 50}, "added_cations_1e14_per_cm2": {"Ba": 3.63, "Th": 3.63}, "method": "Learned potentials made this structure. NEP89 quenched the two films, and PET-MAD relaxed them, and then, with every mass set to 25 u, melted the middle of the stack at 5000 K, held it at 3200 K for 4.5 ps, cooled it to 1400 K in 9 ps and then to 100 K, and relaxed it. r²SCAN at 500 eV (PAW, Γ point, dipole correction) then relaxed it for up to 12 steps, towards 0.12 eV/Å. Atoms tagged 0 stayed where the potentials put them, and those tagged 2 moved as one body. The undoped stacks' and crystalline oxides' values were calculated beforehand in the DFT code, with the same PAW files. A threshold shift is the vacuum step of a blank, which is the same stack with a layer of HfO₂, less this stack's.", "check_against_measurements": "This method missed its check: for six elements, differences between mean shifts were 0.32 V off, where 0.25 was allowed and predicting no change gives 0.44. That supports a large change's direction, and not its size. The other quantities are unchecked. No measured shift was compared for Ba. No measured shift was compared for Th.", "limits": "There is no silicon channel, gate metal or fixed charge, and the layer was put at the interface by hand. The potentials have no explicit long-range electrostatics. PET-MAD's energies favour large dipoles more than r²SCAN's do, so it probably exaggerates differences between layers. The slab's free faces can set its gap. The melt's height is fixed by an assumed volume for each oxide, which the added thickness mostly repeats.", "note": "This is one small glass. Its step scatters from glass to glass by 0.6 to 1.2 V, depending on the layer, so only the mean of many is a prediction. A state's shares are as the DFT code divides it among the atoms, and another division would give other shares.", "zero_of_the_shifts": "The blank only adds HfO₂ to HfO₂, which should shift nothing, yet its vacuum step lies 0.26 ± 0.05 V from that of the stack with no layer, for an unknown cause. So the zero of these shifts is unsure by about that much, and those from the blank were mostly more negative than the measured ones.", "threshold_shift_of_all_cells_V": {"mean": -1.018, "standard_error": 0.074, "cells": 128, "mean_from_the_stack_with_no_layer": -0.753}, "r2SCAN": {"vacuum_step_hafnia_less_silica_eV": 0.211, "slab_gap_eV": 3.777, "highest_filled_state_shares": {"Si": 0.0, "O": 0.94, "Hf": 0.05, "Ba": 0.0, "Th": 0.01}, "lowest_empty_state_shares": {"Si": 0.2, "O": 0.75, "Hf": 0.0, "Ba": 0.04, "Th": 0.0}, "threshold_shift_V": -2.516, "largest_force_left_eV_per_angstrom": 0.116, "dopants": {"Ba": {"effective_coordination_number": 4.56, "oxygen_bond_angstrom": 2.648, "share_of_its_oxygens_on_Si": 0.84, "share_of_its_oxygens_on_Hf": 0.42}, "Th": {"effective_coordination_number": 6.36, "oxygen_bond_angstrom": 2.375, "share_of_its_oxygens_on_Si": 0.17, "share_of_its_oxygens_on_Hf": 0.96}}, "Si_O_Si_bridges": 40, "oxygens_on_one_Si": 16, "O_O_bonds": 0}, "structure_from_the_learned_potentials": {"cell_angstrom": [10.5, 10.5, 30.0], "elements": "Si O Si Si Si O O Si O O Si O O O O O Si O Si O O O O Si O Si Si O O O O Si O O O Si Si Si O O O Si Si Si Si O Si O O O O O O Si O O Si O O O O O O O O O Si O O Si O O Hf Hf O O O O Hf O Hf O O O O O O O Hf O O O O Hf Hf O O O Hf Hf O O Hf Hf O O O Hf O O O O O O O Hf Hf O Hf O O O O O O O O Hf O Hf O Hf Hf O O Hf O Hf O Hf O Hf Hf O Ba O O O O O O Ba O O Th Th Th O O Ba Ba O O Th", "tags": "00010100000110000111010101100011010000111011011010101100001101001110101121222121112211121121222212212221221122112221221111221112121121122122111111111111111111111111", "positions_angstrom": [[4.517, 4.554, 6.33], [3.075, 4.313, 7.024], [4.161, 9.939, 6.347], [7.19, 3.863, 19.918], [8.043, 7.101, 6.413], [4.216, 0.617, 10.393], [4.951, 3.144, 5.674], [3.866, 0.668, 8.828], [1.1, 3.578, 8.69], [8.564, 9.489, 8.779], [5.426, 1.963, 6.691], [9.297, 0.688, 10.904], [4.038, 3.261, 13.75], [9.339, 2.092, 8.418], [1.422, 2.11, 6.583], [8.844, 5.83, 5.816], [1.598, 0.598, 7.164], [0.106, 6.011, 15.213], [4.701, 4.741, 13.661], [8.1, 8.95, 11.414], [9.036, 8.365, 6.475], [3.822, 7.004, 11.554], [6.899, 2.22, 7.256], [6.856, 8.473, 12.387], [2.257, 0.732, 8.642], [7.436, 8.574, 15.569], [8.23, 10.143, 10.286], [7.51, 6.721, 7.91], [4.508, 1.939, 8.045], [8.569, 0.456, 6.522], [8.602, 9.685, 15.692], [2.558, 6.393, 12.469], [5.689, 4.797, 7.437], [5.575, 9.413, 12.039], [2.621, 10.382, 6.128], [6.006, 6.187, 8.209], [9.541, 4.578, 6.532], [8.461, 1.982, 7.037], [5.907, 4.191, 18.973], [5.597, 6.002, 9.74], [1.476, 7.478, 12.859], [9.264, 9.726, 7.311], [10.144, 2.488, 14.658], [5.226, 6.241, 11.286], [1.624, 3.633, 7.137], [3.338, 5.721, 13.849], [5.529, 0.377, 11.363], [5.227, 0.574, 5.876], [6.093, 9.01, 16.422], [0.638, 4.596, 6.273], [8.822, 2.562, 15.598], [5.017, 7.252, 7.488], [3.183, 0.812, 14.012], [10.104, 1.94, 11.59], [9.304, 4.631, 8.166], [4.519, 5.859, 5.339], [5.155, 7.275, 5.862], [0.322, 10.137, 7.356], [9.173, 5.527, 18.563], [1.119, 1.516, 11.649], [6.736, 7.377, 5.478], [6.796, 0.45, 10.328], [4.384, 8.617, 5.441], [4.37, 9.854, 7.987], [1.812, 5.168, 11.744], [9.836, 3.328, 10.651], [4.493, 1.692, 13.969], [8.979, 3.137, 6.015], [9.577, 2.401, 13.065], [10.008, 3.449, 9.05], [5.03, 4.801, 12.01], [5.625, 7.26, 18.75], [3.687, 2.903, 23.141], [2.034, 6.677, 20.534], [8.93, 1.492, 22.655], [3.689, 1.53, 24.615], [1.94, 4.021, 22.838], [3.8, 2.695, 20.955], [0.188, 2.906, 23.136], [8.502, 3.121, 19.232], [5.111, 1.074, 20.486], [1.798, 7.826, 18.859], [5.435, 1.492, 22.655], [3.685, 6.79, 24.586], [4.55, 1.937, 18.358], [7.193, 7.801, 20.893], [3.524, 0.175, 20.987], [1.942, 9.277, 22.827], [5.4, 6.438, 20.507], [2.153, 7.175, 16.148], [7.187, 4.351, 24.659], [0.404, 5.412, 20.437], [3.684, 4.348, 24.661], [0.19, 8.161, 23.107], [5.435, 5.499, 24.224], [8.936, 4.018, 22.844], [7.136, 0.242, 20.611], [3.693, 9.587, 24.645], [8.94, 0.236, 24.232], [9.174, 0.771, 16.83], [5.435, 4.019, 22.849], [0.189, 4.351, 24.654], [7.19, 8.157, 23.111], [3.785, 3.896, 18.475], [0.186, 6.79, 24.579], [5.433, 6.746, 22.633], [10.485, 2.195, 17.711], [9.131, 6.561, 20.396], [5.444, 9.275, 22.83], [1.94, 6.75, 22.628], [3.546, 10.039, 16.671], [2.013, 3.061, 19.11], [7.184, 1.533, 24.616], [0.192, 9.588, 24.645], [0.189, 1.532, 24.606], [8.92, 1.358, 20.547], [3.691, 8.158, 23.108], [7.184, 6.791, 24.587], [2.026, 5.049, 15.872], [3.803, 7.695, 21.002], [8.042, 7.203, 16.19], [5.183, 10.047, 18.909], [8.931, 6.747, 22.629], [7.194, 9.588, 24.65], [3.593, 5.432, 19.916], [7.25, 0.815, 17.452], [0.179, 0.253, 20.893], [1.939, 5.499, 24.217], [0.269, 7.941, 20.986], [7.185, 2.904, 23.142], [0.079, 2.748, 20.877], [5.322, 0.56, 17.022], [8.937, 5.498, 24.22], [1.911, 0.297, 18.972], [7.388, 5.3, 20.66], [5.442, 0.236, 24.234], [1.943, 1.494, 22.653], [0.036, 3.897, 18.965], [8.94, 9.276, 22.828], [1.943, 0.236, 24.231], [6.967, 2.704, 21.034], [2.011, 1.525, 20.58], [0.396, 9.476, 19.356], [9.28, 8.048, 18.987], [7.252, 4.579, 16.528], [1.02, 5.092, 17.574], [2.88, 3.272, 16.6], [5.377, 1.469, 12.53], [7.181, 8.446, 13.938], [6.515, 6.963, 11.935], [0.263, 1.052, 15.18], [2.94, 3.096, 11.095], [5.416, 1.566, 15.274], [0.787, 3.626, 14.707], [3.756, 7.863, 17.45], [10.333, 7.186, 16.966], [7.18, 9.158, 18.979], [0.306, 9.725, 17.233], [3.846, 5.484, 17.135], [10.0, 5.55, 12.919], [1.294, 9.912, 13.356], [9.158, 0.14, 18.912], [5.924, 5.11, 14.542], [1.956, 1.25, 16.934]]}, "structure_after_r2SCAN": {"cell_angstrom": [10.5, 10.5, 30.0], "elements": "Si O Si Si Si O O Si O O Si O O O O O Si O Si O O O O Si O Si Si O O O O Si O O O Si Si Si O O O Si Si Si Si O Si O O O O O O Si O O Si O O O O O O O O O Si O O Si O O Hf Hf O O O O Hf O Hf O O O O O O O Hf O O O O Hf Hf O O O Hf Hf O O Hf Hf O O O Hf O O O O O O O Hf Hf O Hf O O O O O O O O Hf O Hf O Hf Hf O O Hf O Hf O Hf O Hf Hf O Ba O O O O O O Ba O O Th Th Th O O Ba Ba O O Th", "tags": "00010100000110000111010101100011010000111011011010101100001101001110101121222121112211121121222212212221221122112221221111221112121121122122111111111111111111111111", "positions_angstrom": [[4.517, 4.554, 6.33], [3.075, 4.313, 7.024], [4.161, 9.939, 6.347], [7.168, 4.252, 19.77], [8.043, 7.101, 6.413], [4.183, 0.661, 10.388], [4.951, 3.144, 5.674], [3.866, 0.668, 8.828], [1.1, 3.578, 8.69], [8.564, 9.489, 8.779], [5.426, 1.963, 6.691], [9.108, 0.81, 10.856], [4.101, 3.307, 13.65], [9.339, 2.092, 8.418], [1.422, 2.11, 6.583], [8.844, 5.83, 5.816], [1.598, 0.598, 7.164], [0.058, 6.397, 15.04], [4.666, 4.826, 13.611], [8.076, 8.993, 11.365], [9.036, 8.365, 6.475], [3.84, 7.062, 11.415], [6.899, 2.22, 7.256], [6.844, 8.592, 12.372], [2.257, 0.732, 8.642], [7.364, 8.751, 15.543], [8.175, 10.171, 10.235], [7.51, 6.721, 7.91], [4.508, 1.939, 8.045], [8.569, 0.456, 6.522], [8.621, 9.734, 15.848], [2.545, 6.46, 12.271], [5.689, 4.797, 7.437], [5.581, 9.546, 12.026], [2.621, 10.382, 6.128], [6.006, 6.187, 8.209], [9.541, 4.578, 6.532], [8.461, 1.982, 7.037], [5.89, 4.557, 18.806], [5.702, 6.034, 9.75], [1.49, 7.57, 12.66], [9.264, 9.726, 7.311], [10.123, 2.721, 14.52], [5.256, 6.303, 11.271], [1.624, 3.633, 7.137], [3.273, 5.788, 13.703], [5.562, 0.466, 11.258], [5.227, 0.574, 5.876], [6.014, 9.281, 16.305], [0.638, 4.596, 6.273], [8.822, 2.77, 15.495], [5.017, 7.252, 7.488], [3.525, 0.848, 13.3], [10.002, 1.937, 11.61], [9.304, 4.631, 8.166], [4.519, 5.859, 5.339], [5.155, 7.275, 5.862], [0.322, 10.137, 7.356], [9.146, 5.912, 18.44], [0.957, 1.383, 11.778], [6.736, 7.377, 5.478], [6.703, 0.362, 10.093], [4.384, 8.617, 5.441], [4.37, 9.854, 7.987], [1.811, 5.231, 11.558], [9.875, 3.339, 10.639], [4.744, 1.791, 13.646], [8.979, 3.137, 6.015], [9.445, 2.554, 13.002], [10.008, 3.449, 9.05], [5.071, 4.876, 11.989], [5.572, 7.704, 18.648], [3.694, 3.299, 22.987], [2.022, 7.05, 20.392], [8.937, 1.888, 22.501], [3.696, 1.927, 24.461], [1.947, 4.417, 22.684], [3.816, 3.071, 20.767], [0.195, 3.302, 22.982], [8.49, 3.518, 19.094], [5.126, 1.463, 20.396], [1.768, 8.192, 18.715], [5.442, 1.888, 22.501], [3.692, 7.187, 24.432], [4.47, 2.39, 17.94], [7.208, 8.184, 20.75], [3.541, 0.561, 20.858], [1.949, 9.674, 22.673], [5.369, 6.822, 20.367], [2.097, 7.69, 15.908], [7.194, 4.747, 24.505], [0.393, 5.795, 20.296], [3.691, 4.745, 24.507], [0.198, 8.557, 22.953], [5.442, 5.895, 24.07], [8.943, 4.414, 22.69], [7.146, 0.634, 20.475], [3.7, 9.983, 24.491], [8.947, 0.632, 24.078], [9.21, 1.043, 16.728], [5.442, 4.415, 22.695], [0.196, 4.747, 24.5], [7.197, 8.554, 22.957], [3.776, 4.348, 18.247], [0.194, 7.187, 24.425], [5.44, 7.142, 22.479], [10.446, 2.546, 17.618], [9.11, 6.949, 20.262], [5.452, 9.672, 22.676], [1.947, 7.147, 22.474], [3.484, 10.5, 16.383], [2.028, 3.447, 18.899], [7.192, 1.929, 24.462], [0.199, 9.984, 24.491], [0.196, 1.928, 24.452], [8.938, 1.746, 20.399], [3.698, 8.554, 22.954], [7.192, 7.187, 24.433], [1.957, 5.529, 15.696], [3.786, 8.079, 20.852], [7.891, 7.34, 16.131], [5.166, 10.504, 18.733], [8.938, 7.143, 22.475], [7.201, 9.984, 24.496], [3.58, 5.812, 19.771], [7.257, 1.125, 17.273], [0.191, 0.646, 20.755], [1.946, 5.895, 24.063], [0.273, 8.334, 20.838], [7.192, 3.301, 22.988], [0.098, 3.141, 20.707], [5.325, 0.918, 16.832], [8.944, 5.895, 24.066], [1.942, 0.668, 18.853], [7.366, 5.68, 20.517], [5.449, 0.633, 24.08], [1.95, 1.89, 22.499], [0.024, 4.304, 18.822], [8.947, 9.672, 22.674], [1.95, 0.633, 24.077], [6.94, 3.096, 20.879], [2.023, 1.917, 20.436], [0.406, 9.849, 19.232], [9.259, 8.429, 18.85], [7.323, 4.75, 16.413], [0.955, 5.522, 17.407], [2.843, 3.779, 16.373], [5.721, 1.706, 12.265], [7.224, 8.676, 13.908], [6.483, 7.071, 11.984], [0.326, 1.341, 15.084], [2.774, 2.939, 11.31], [5.595, 1.636, 14.976], [0.68, 3.939, 14.494], [3.692, 8.307, 17.334], [10.189, 7.572, 16.811], [7.153, 9.541, 18.869], [0.337, 10.093, 17.122], [3.742, 6.004, 17.003], [10.003, 5.717, 12.74], [1.691, 9.807, 13.848], [9.154, 0.498, 18.797], [5.815, 5.26, 14.558], [1.974, 1.748, 16.89]]}, "run_times": ["melt and quench of 2 cells with the learned potential PET-MAD, 64 runs (164 atoms): 2,105 to 6,146 s each on 4 vCPUs (AMD EPYC, Intel Xeon).", "r²SCAN relaxation, 128 runs (164 atoms): 163 to 2,644 s each on 16 vCPUs (AMD EPYC, Intel Xeon).", "HSE06 single point, 4 runs (164 atoms): 470 to 730 s each on 16 vCPUs (AMD EPYC, Intel Xeon)."]}